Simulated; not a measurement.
{"formula": "Cu6ScO8", "space_group": "Fm-3m", "property": "phonon-limited electrical resistivity", "method": {"name": "An attempt at harmonic phonons and their coupling to each spin's electrons by linear response in PBEsol, without spin–orbit coupling", "program": "dft", "known_error": "It leaves out magnons and disorder of the spins, and in our tests it gave 0.24 to 0.79 times the measured resistivities of seven magnets that are ordered at 300 K, and Fe's current a polarisation of 21%, against 77% measured in a film (arXiv:2412.20531)."}, "notes": ["It's in PBEsol since we don't run r²SCAN's linear response on magnets.", "The remaining notes are on the crystal's structure and ground state.", "Without a U, r²SCAN can turn an insulating oxide or halide with moments into a metal.", "r²SCAN can give a metal moments that are too large, or that the real one lacks, and can choose the wrong order."], "caution": "The crystal's structure or ground state is in some doubt; see the notes after the results.", "values": {"resistivity_300K_microohm_cm": null}, "structure": {"cell": {"a": 9.092}, "sites": [["Cu", "24d", 0, 0.25, 0.25], ["Sc", "4a", 0, 0, 0], ["O", "32f", 0.1407, 0.1407, 0.1407]], "relaxed_in": "r²SCAN", "starting_structure": "a calculated one, made by putting other elements into a structure from the Materials Project or the Crystallography Open Database and relaxing it with the learned potential PET-OMat"}, "ground_state": {"method": "r²SCAN", "program": "dft", "energy_above_hull_meV_per_atom": 18, "magnetic_order": "ferrimagnetic"}, "notes_on_the_results": {"notes": ["No value is given. PBEsol loses its moments, so the response would be of another state than the ground state's. Either state may be the real one.", "The remaining notes are on the crystal's structure and ground state.", "In its magnetic order, a distortion strains the crystal by up to 0.3% and shifts atoms by up to 0.03 Å, which is averaged out in the structure that is given."]}, "run_times": {"this_property": ["PBEsol single point (15 atoms, 48 k-points, spin-polarised): 15 s on 4 vCPUs (AMD EPYC).", "PBEsol relaxation, 3 runs (15 atoms): from 15 s (480 k-points, 2 steps) to 38 s (480 k-points, spin-polarised, 2 steps) on 16 vCPUs (AMD EPYC), summing to 84 s.", "Together these used 23 vCPU-minutes."]}}